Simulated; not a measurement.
{"formula": "C8H6FNO", "space_group": "P2_1", "property": "band gap", "method": {"name": "HSE06, without phonons or spin–orbit coupling, but for the values that name the coupling", "program": "dft", "known_error": "In our tests on crystals of molecules or rare-gas atoms, HSE06's gap was 2 to 4.6 eV narrower than our G₀W₀'s and 3.8 narrower than one measured band gap, though 0.3 above one edge of absorption."}, "notes": ["Coordinates of k are in the reciprocal axes of the conventional cell."], "structure": {"cell": {"a": 4.287, "b": 7.026, "c": 10.886, "beta": 95.49}, "sites": [["C", "2a", 0.0139, 0, 0.329], ["C", "2a", 0.0714, 0.7978, 0.7844], ["C", "2a", 0.1189, 0.6791, 0.6847], ["C", "2a", 0.1115, 0.2367, 0.1251], ["C", "2a", 0.2029, 0.9394, 0.2393], ["C", "2a", 0.2409, 0.9806, 0.7672], ["C", "2a", 0.2456, 0.0573, 0.1407], ["C", "2a", 0.3989, 0.9461, 0.6499], ["H", "2a", 0.0258, 0.4102, 0.593], ["H", "2a", 0.0819, 0.1019, 0.752], ["H", "2a", 0.1533, 0.3229, 0.0457], ["H", "2a", 0.3224, 0.8037, 0.2484], ["H", "2a", 0.3898, 0.7074, 0.5313], ["H", "2a", 0.4137, 1.0179, 0.8434], ["O", "2a", 0.4262, 0.5563, 0.3985], ["N", "2a", 0.3127, 0.7708, 0.6073], ["F", "2a", 0.433, 0.9946, 0.0554]], "relaxed_in": "r²SCAN+rVV10", "starting_structure": "a measured one from the Crystallography Open Database"}, "values": {"band_gap_eV": 4.05, "gap_type": "indirect", "valence_top_at": "zone-boundary point k = (0.5, 0, −0.5)", "conduction_bottom_at": "Γ", "least_direct_gap_eV": 4.25, "least_direct_gap_at": "zone-boundary point k = (0.5, 0, −0.5)", "band_gap_with_spin_orbit_eV": 4.05}, "ground_state": {"method": "r²SCAN+rVV10", "program": "dft", "energy_above_hull_meV_per_atom": 248, "band_gap_eV": 3.27, "magnetic_order": "none"}, "notes_on_the_results": {"notes": ["Spin–orbit coupling doesn't change the gap in r²SCAN on this structure, and so is taken not to change HSE06's.", "The remaining notes are on the crystal's structure and ground state.", "Its volume ends 6% smaller than in the measured structure from which it began. The calculation leaves out thermal and zero-point expansion."]}, "run_times": {"this_property": ["HSE06 single point with band energies (34 atoms, 20 k-points, bands at 6 k-points): 16 s on 16 vCPUs (AMD EPYC).", "r²SCAN single point (34 atoms, 36 k-points): 13 s on 4 vCPUs (AMD EPYC).", "r²SCAN single point (34 atoms, 126 k-points): 14 s on 16 vCPUs (AMD EPYC).", "r²SCAN single point with band energies, 2 runs (34 atoms, 36 k-points): 8 s (bands at 27 k-points) and 13 s (bands at 72 k-points) on 16 vCPUs (AMD EPYC).", "r²SCAN+SOC single point with band energies (34 atoms, 36 k-points, with a search for the band edges over many further k-points): 70 s on 16 vCPUs (Intel Xeon).", "Together these used 33 vCPU-minutes.", "Of these, the runs added for a study of the band edges with spin–orbit coupling (methods run: r²SCAN, r²SCAN+SOC) used 29 vCPU-minutes.", "A calculation may also rest on runs that weren't added for it."]}}